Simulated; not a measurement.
{"formula": "Zn2Al3CrO8", "space_group": "R-3m", "property": "lattice thermal conductivity", "of": {"temperature_K": 600}, "method": {"name": "the phonons' Boltzmann equation with three-phonon, four-phonon and isotope scattering but none by spins, and wave-like tunnelling between branches, on forces from r²SCAN+U", "program": "The DFT code, phono3py 4.13 and FourPhonon 1.3, with our own scripts for the force constants", "known_error": "In our test of r²SCAN near 300 K on 44 crystals that are bonded in three dimensions, it lay typically 13% above single crystals' measured values and 50% above polycrystals', and one in ten was off by a factor of 2. None of those was a metal or a magnet, or held hydrogen."}, "notes": ["The conductivity is a mean over directions, for the perfect lattice as it is at 0 K, whether or not that survives to this temperature.", "The force constants were fitted to the forces in 46 randomly displaced supercells, with Born charges found by perturbation theory with PBEsol+U, on the crystal as relaxed in that, with a U of 2.8 eV on Cr.", "The strongest bonds set the cubic forces' share, which says little of a loosely held atom.", "The carriers' medians are weighted by the heat that each mode carries, and that of the free path needn't be the product of the other two. These medians follow whichever modes still carry the heat, so more scattering can raise them.", "Branches are counted from the lowest at each wavevector.", "The phonons' mesh has 729 wavevectors, and a listed mode's share of the heat is that of all its equivalent wavevectors together. The modes nearest Γ also stand for the longer waves that the mesh misses, so their shares, and those of the lowest frequencies, depend on the mesh.", "Tunnelling between branches is in the conductivity, and is left out of the shares of the heat and of the medians.", "The crystal is taken as perfectly ordered, and any mixing of its elements on one kind of site, as in a solid solution, would usually lower the conductivity, and greatly if their masses differ widely.", "An element's sites are numbered in the order in which the structure lists them.", "The heat capacity and the diffusivity too are the vibrations' alone.", "Wavevectors q are in the reciprocal axes of the conventional cell.", "The remaining notes are on the crystal's structure and ground state.", "In our tests on oxides, the gap in r²SCAN with a U missed measured ones by 0.5 eV on average, and was about as often too wide as too narrow.", "r²SCAN+U can choose the wrong magnetic order, or give one to a crystal that really has none."], "structure": {"cell": {"a": 5.728, "c": 14.258}, "sites": [["Zn", "6c", 0, 0, 0.3739], ["Al", "9d", 0.5, 0, 0.5], ["Cr", "3a", 0, 0, 0], ["O", "6c", 0, 0, 0.2362], ["O", "18h", 0.1505, 0.8495, 0.0917]], "relaxed_in": "r²SCAN+U (U = 1 eV on Cr)", "starting_structure": "a calculated one, made by putting other elements into a structure from the Materials Project or the Crystallography Open Database and relaxing it with the learned potential PET-OMat"}, "values": {"conductivity_W_per_m_K": 14, "conductivity_by_axis_W_per_m_K": {"a": 13, "b": 13, "c": 14}, "isotopically_pure_conductivity_W_per_m_K": 14, "conductivity_in_100_nm_grains_W_per_m_K": 8.8, "conductivity_by_axis_within_one_100_nm_grain_W_per_m_K": {"a": 8.7, "b": 8.7, "c": 9.0}, "frequency_below_which_heat_is_carried_in_100_nm_grains_cm-1": {"50%": 123, "90%": 329}, "percent_of_heat_by_the_lowest_three_branches_in_100_nm_grains": 67, "lattice_thermal_diffusivity_mm2_per_s": 3.5, "isochoric_heat_capacity_MJ_per_m3_K": 3.87, "heat_carriers": {"median_free_path_nm": 48, "median_speed_km_per_s": 4.4, "median_lifetime_ps": 9.4, "percent_of_heat_capacity_that_carries_half_the_heat": 0.69}, "frequency_below_which_heat_is_carried_cm-1": {"50%": 95, "90%": 293}, "percent_of_heat_by_frequency_cm-1": {"0 to 50": 12, "50 to 100": 40, "100 to 150": 24, "150 to 200": 3, "200 to 250": 4, "250 to 300": 7, "300 to 350": 3, "350 to 400": 1, "over 400": 4}, "percent_of_heat_by_branch": {"1": 26, "2": 31, "3": 22, "4": 1, "5": 0, "6": 1, "7 to 42": 20}, "modes_that_carry_the_most_heat": [{"branch": 3, "at": "q = (1/9, 0, 0)", "equivalent_wavevectors": 6, "frequency_cm-1": 64, "speed_km_per_s": 8.4, "lifetime_ps": 22, "percent_of_heat": 5.2}, {"branch": 1, "at": "q = (1/9, 0, 0)", "equivalent_wavevectors": 6, "frequency_cm-1": 32, "speed_km_per_s": 4.4, "lifetime_ps": 60, "percent_of_heat": 4.0}, {"branch": 2, "at": "q = (1/9, 0, 0)", "equivalent_wavevectors": 6, "frequency_cm-1": 36, "speed_km_per_s": 4.9, "lifetime_ps": 44, "percent_of_heat": 3.5}, {"branch": 2, "at": "q = (0, 1/9, 1/3)", "equivalent_wavevectors": 6, "frequency_cm-1": 56, "speed_km_per_s": 5.0, "lifetime_ps": 38, "percent_of_heat": 2.9}, {"branch": 3, "at": "q = (1/9, 0, 1/3)", "equivalent_wavevectors": 6, "frequency_cm-1": 93, "speed_km_per_s": 8.1, "lifetime_ps": 14, "percent_of_heat": 2.8}, {"branch": 2, "at": "q = (1/9, 0, 1/3)", "equivalent_wavevectors": 6, "frequency_cm-1": 56, "speed_km_per_s": 5.2, "lifetime_ps": 32, "percent_of_heat": 2.7}, {"branch": 3, "at": "q = (0, 0, 1/3)", "equivalent_wavevectors": 2, "frequency_cm-1": 71, "speed_km_per_s": 8.8, "lifetime_ps": 24, "percent_of_heat": 2.5}, {"branch": 3, "at": "q = (0, 1/9, 1/3)", "equivalent_wavevectors": 6, "frequency_cm-1": 86, "speed_km_per_s": 7.9, "lifetime_ps": 13, "percent_of_heat": 2.5}], "heat_capacity_weighted_anharmonic_linewidth_percent_of_frequency": 1.8, "cubic_forces_at_classical_thermal_displacements_percent_of_harmonic": 18, "four_phonon_percent_of_heat_carrying_phonons_scattering": 6, "tunnelling_percent_of_conductivity": 6}, "ground_state": {"method": "r²SCAN+U", "program": "dft", "energy_above_hull_meV_per_atom": 2, "magnetic_order": "antiferromagnetic"}, "notes_on_the_results": {"notes": ["The forces are those of the antiferromagnetic state that was calculated, at 0 K. Its spins then have less symmetry than the crystal, so the fit averages the force constants over their domains, and misses the harmonic forces by 0.6%. Heat that the spins carry is left out, and so is their scattering of phonons. That scattering would lower the lattice's part, above all where the spins are disordered. In our test at 300 K, MnF₂, MnO and MnTe, and NiO and Fe₂O₃ with a U, came out at 0.7 to 1.4 times their measured conductivities, but Cr₂O₃ at 3.4 times.", "The conductivity would be 6% higher without four-phonon scattering, and unchanged in the relaxation-time approximation.", "Our own correction for the longest sound waves, which phono3py's mesh samples poorly, gives 13% of the conductivity.", "The grains' walls are taken to scatter every phonon. The conductivity in grains includes 0.76 W/(m K) of tunnelling, which was calculated again with the walls' scattering added to the modes' widths. The values by axis within one grain include tunnelling.", "Tunnelling isn't calculated again for the mean values without four-phonon scattering and with one isotope of each element, but is held at 0.78 W/(m K).", "By the fitted force constants, the lowest optical mode at Γ is 188 cm⁻¹, moving the atoms mostly along c, with 94% of its kinetic energy on Zn; and the lowest mode of the waves that double the cell, at q = (1/2, 0, 1/2), is 118 cm⁻¹, moving the atoms mostly along c, with 41% of its kinetic energy on Zn, 27% on O (21% on O2), 18% on Al and 14% on Cr. A mode can be low because its atoms are heavy, so these shares needn't show which atom is held most loosely.", "A separate calculation of its harmonic spectrum, by frozen waves, found no imaginary mode at its own wavevectors."]}, "run_times": {"this_property": ["Drawing of randomly displaced supercells: 2 s on 4 vCPUs (AMD EPYC).", "r²SCAN+U single point, 50 runs (spin-polarised): from 18 s (84 atoms, 6 k-points) to 59 s (112 atoms, 2×2×2 k-mesh) on 16 vCPUs (AMD EPYC), summing to 28 min.", "PBEsol+U single point (28 atoms, 36 k-points, spin-polarised): 15 s on 4 vCPUs (AMD EPYC).", "PBEsol+U single point (28 atoms, 150 k-points, spin-polarised): 16 s on 16 vCPUs (AMD EPYC).", "PBEsol+U relaxation (28 atoms, 36 k-points, spin-polarised, 5 steps): 11 s on 16 vCPUs (AMD EPYC).", "PBEsol+U single point with band energies, 3 runs (28 atoms, 150 k-points, spin-polarised): from 11 s (bands at 10 k-points) to 25 s (bands at 97 k-points) on 16 vCPUs (AMD EPYC), summing to 57 s.", "PBEsol+U DFPT permittivity and Born charges with their ground state (28 atoms, 36 k-points, further k-points of its own for the field's response, spin-polarised): 28 s on 16 vCPUs (AMD EPYC).", "phono3py and FourPhonon, phonon Boltzmann transport with three-phonon scattering and randomly sampled four-phonon processes, after a fit of force constants to given forces (14 atoms, 729 three-phonon q-points): 5.2 min on 16 vCPUs (AMD EPYC).", "Together these used 9.3 vCPU-hours."]}}